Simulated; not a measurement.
{"formula": "CrRh4Zn3", "space_group": "Pmmm", "property": "orbital make-up of the electronic states", "method": {"name": "r²SCAN, with Löwdin's projections of the states", "program": "our DFT code", "known_error": "In our tests on 61 crystals, our DFT code and VASP agreed within 0.05 eV on a centre and 1 point on a share nine times in ten, but another choice of orbitals often changes a share by 10 to 60% of itself, and typically moves a centre by 0.1 eV, or by 0.3 for an early metal's d and 0.7 for a metal's p."}, "notes": ["Our DFT code projects the states on free atoms' orbitals, made orthogonal by Löwdin's method, and our own script averages over energy, so counts and shares are approximate.", "A shell's centre is the mean energy of the middle 80% of its filled states, over all its element's atoms, and its marks are the means around their 10% and 90% points. Its count includes its share of the bonds, so a formally empty shell has one too.", "In our tests against measurement (in arXiv:1505.05245 and arXiv:2007.11150), r²SCAN put the d states of Zn and Cd 1.6 to 3.2 eV too high.", "Energies are from the Fermi level, and states are counted down to −12 eV, or −17 for Cr 3d and Zn 3d. A shell may have gaps between its marks, so its centre is a mean and needn't be a level. Weight in a distant band can pull a mark far out, and the centre too.", "Densities of states are of both spins, and are converged to about 5%, except beside narrow peaks and in dips. Those at the Fermi level are averaged over about 0.1 eV, so beside a steep edge they take in its tail.", "The rest of the states lies in shells that aren't named, such as most elements' outer s, or in no orbital, as between the atoms. Most metals' empty p shells aren't projected on, so their neighbours' counts and shares take in part of that weight.", "The remaining notes are on the crystal's structure and ground state.", "r²SCAN puts the magnetic metals Cr, Fe and Co too low in energy beside many of their compounds, so one that has been made can seem unstable, most of all where that element is among its competing phases.", "r²SCAN can give a metal moments that are too large, or that the real one lacks, and can choose the wrong order."], "values": {"filled_shells": {"Cr 3d": {"electrons_per_atom": 4.8, "centre_eV": -2.16, "lower_mark_eV": -4.4, "upper_mark_eV": -0.4}, "Rh 4d": {"electrons_per_atom": 8.6, "centre_eV": -2.31, "lower_mark_eV": -4.8, "upper_mark_eV": -0.7}, "Zn 3d": {"electrons_per_atom": 10.0, "centre_eV": -6.83, "lower_mark_eV": -7.2, "upper_mark_eV": -5.9}}, "states_at_the_fermi_level_per_eV_per_atom": 0.56, "mean_states_per_eV_per_atom_in_ranges_from_the_fermi_level": {"−1.5 to 0 eV": 1.2, "−0.3 to 0 eV": 0.64, "0 to 0.3 eV": 0.52, "0 to 1.5 eV": 0.37}, "shares_at_the_fermi_level_percent": {"Rh 4d": 60, "Cr 3d": 19, "Zn 3d": 1, "the rest": 20}, "states_at_the_fermi_level_per_eV_per_atom_of_its_element": {"Cr 3d": 0.85, "Rh 4d": 0.67, "Zn 3d": 0.02}}, "structure": {"cell": {"a": 2.995, "b": 4.227, "c": 8.455}, "sites": [["Cr", "1a", 0, 0, 0], ["Rh", "1f", 0.5, 0.5, 0], ["Rh", "1h", 0.5, 0.5, 0.5], ["Rh", "2s", 0.5, 0, 0.2469], ["Zn", "1c", 0, 0, 0.5], ["Zn", "2r", 0, 0.5, 0.2504]], "relaxed_in": "r²SCAN", "starting_structure": "a calculated one from the Alexandria database"}, "ground_state": {"method": "r²SCAN", "program": "our DFT code", "energy_above_hull_meV_per_atom": 25, "magnetic_order": "antiferromagnetic"}, "notes_on_the_results": {"notes": ["Within 1.5 eV of the Fermi level the density of states, per eV and atom and averaged over about 0.1 eV, is highest (1.60) at −0.70 eV. Within 1.5 eV of the Fermi level it is lowest (0.23) at +1.10 eV.", "The remaining notes are on the crystal's structure and ground state.", "The crystal lies 25 meV per atom above another structure of this formula, one built by analogy with a form of HoRh₄Zn₃, in space group P4/mmm."]}, "run_times": {"this_property": ["Our DFT code, r²SCAN single point with density of states (32 atoms, 8×8×8 k-mesh, 14×14×14 k-mesh for the density of states, spin-polarised): 8.2 min on 16 vCPUs (AMD EPYC)."]}}